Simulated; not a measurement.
{"formula": "CdSiSb2", "space_group": "I-42d", "property": "point defect", "of": {"defect": "Sb on Si's site"}, "method": {"name": "DD-RSH-CAM supercell at one k-point, with the atoms held where r²SCAN+rVV10 left them after a search in PBEsol, and corrected for its size", "program": "Our DFT code for the hybrid's energies, with VASP 6.6.1 for the search and the defect's orbitals, our DFT code for the band gap and the permittivities, and pydefect 0.10.1 for the correction", "known_error": "This sort of defect wasn't checked systematically, but donors' levels deeper than 0.1 eV were 0.4 eV from measured ones on average, and anion vacancies' 0.2 eV. Those checks against measurement, and any on this hybrid's levels in the notes, took its energies from VASP, and weren't repeated with our DFT code's, which are used here."}, "notes": ["Charges from +1 to −3 were calculated, in a supercell of 48 atoms whose images lie 11.6 Å apart. There, at one mean-value k-point, away from Γ, VASP relaxed 20 defect structures with PBEsol, and then, with r²SCAN+rVV10, the best at each charge that the defect held. A relaxation stops, often at its first step in the second functional, once it is predicted to gain under 4 meV more in the first or 8 meV in the second, and that gain is counted. One that runs out of steps may have up to 50 meV left. The size correction (after Kumagai and Oba) uses a static permittivity of 16.0.", "Only the nearest neighbours are listed, so longer bonds may be left out.", "The remaining notes are on the crystal's structure and ground state.", "Without spin–orbit coupling, a narrow gap in r²SCAN+rVV10 of a compound of Sb, Te, Hg or Tl can be too wide as well as too narrow.", "With spin–orbit coupling a gap in r²SCAN+rVV10 is usually too narrow, so it needn't be nearer the real one than the gap without."], "structure": {"cell": {"a": 6.318, "c": 11.984}, "sites": [["Cd", "4a", 0, 0, 0], ["Si", "4b", 0, 0, 0.5], ["Sb", "8d", 0.2788, 0.25, 0.125]], "relaxed_in": "r²SCAN+rVV10", "starting_structure": "a calculated one from the Alexandria database"}, "values": {"host_band_gap_eV": 0.95, "stable_charges": [1, -1], "transition_levels": [{"charges": "+1/-1", "above_valence_band_eV": 0.77, "below_conduction_band_eV": 0.17}]}, "ground_state": {"method": "r²SCAN+rVV10", "program": "our DFT code", "energy_above_hull_meV_per_atom": 79, "magnetic_order": "none"}, "notes_on_the_results": {"notes": ["VASP then ran DD-RSH-CAM on four of the defect's structures and on the perfect cell, with the atoms held. Those are the states that were stable in r²SCAN or might become so, and the hybrid hasn't tested any other charge. The valence-band top is the perfect cell's highest level, moved by r²SCAN's step from its k-point to the true top, and the gap of 0.9 eV is DD-RSH-CAM's by our DFT code. These values leave out spin–orbit coupling, which narrows the ground state's gap by 0.14 eV. DD-RSH-CAM's share of exact exchange falls from 100% at short range to 7% at long range, which is the inverse of the crystal's electronic permittivity, and is half way between at 0.4 Å. Our DFT code then ran each of VASP's DD-RSH-CAM supercells again, with its own PAW files, starting from VASP's spins, and sought no other spin. The hybrid's energies and forces, the potentials for its size corrections and the perfect cell's levels are all our DFT code's. VASP's runs give only the shapes and heights of the defect's orbitals, which decide whether a state counts, and the atoms' shares of the spin.", "As the Fermi level rises through the gap, the defect's charge goes from +1 to −1. (+1/−1) lies 0.77 eV above the valence-band top and 0.17 eV below the conduction-band bottom. It takes more than one electron at once (negative U), and there the charge 0 lies 0.11 eV higher.", "Counting from the valence-band top, the study from r²SCAN+rVV10's energies, in HSE06's gap of 0.9 eV, has (+1/−1) at 0.75 eV. That puts (+1/−1) 0.19 eV below HSE06's conduction-band bottom.", "At a charge of +1, it has 4 Sb at 2.83 Å, where Si had 4 Sb at 2.59 Å. At a charge of −1, it has 3 Sb at 2.80 to 2.84 Å and 1 Cd at 3.31 Å, where Si had 4 Sb at 2.59 Å (of which 1 Sb is now 3.82 Å away), and lies 1.7 Å off the site."]}, "run_times": {"this_property": ["Our DFT code, r²SCAN DFPT permittivity and Born charges with their ground state (8 atoms, 200 k-points, further k-points of its own for the field's response): 52 s on 16 vCPUs (AMD EPYC).", "Our DFT code, RPA@r²SCAN dielectric matrix at one q-point with its ground state (8 atoms, 4 k-points, 998 empty bands, 150 eV screening cutoff): 30 s on 16 vCPUs (AMD EPYC).", "Our DFT code, DD-RSH-CAM single point (8 atoms, 75 k-points): 88 s on 16 vCPUs (AMD EPYC).", "Our DFT code, DD-RSH-CAM's screened stand-in single point with band energies (8 atoms, 75 k-points, bands at 2 k-points): 81 s on 16 vCPUs (AMD EPYC).", "Our DFT code, r²SCAN single point, 2 runs (8 atoms): 6 s (36 k-points) and 9 s (200 k-points) on 4 vCPUs (AMD EPYC).", "Our DFT code, r²SCAN single point with band energies, 2 runs (8 atoms, 5×5×5 k-mesh): 9 s (bands at 3 k-points) and 19 s (bands at 61 k-points) on 4 vCPUs (AMD EPYC).", "Our DFT code, HSE06 single point with band energies (8 atoms, 75 k-points, bands at 2 k-points): 62 s on 16 vCPUs (AMD EPYC).", "Our DFT code, r²SCAN single point with band energies (8 atoms, 75 k-points, bands at 4 k-points): 15 s on 4 vCPUs (Intel Xeon).", "Our DFT code, r²SCAN DFPT Γ-point phonons, permittivity and Born charges with their ground state (8 atoms, 200 k-points, further k-points of its own for the field's response): 1.9 min on 16 vCPUs (Intel Xeon).", "pydefect, finite-size charge corrections, 27 runs: 2 to 3 s each on 4 vCPUs, summing to 65 s.", "Our DFT code, DD-RSH-CAM single point of a supercell, 5 runs (48 atoms, 1 k-point): from 84 s to 12 min (spin-polarised) on 4 vCPUs (Intel Xeon), summing to 34 min.", "Its runs, timed or not, include those on the perfect crystal, and the semilocal search for the defect's structures."]}}